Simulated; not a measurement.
{"property": "hyperfine couplings of a paramagnetic defect, as ESR and ENDOR would see them", "host": "bixbyite In₂O₃", "formula": "In2O3", "defect": "Ti on a site of In next to Zn on a site of In", "symbol": "Ti_In–Zn_In", "charge": 1, "spin_S": "1/2", "lies_on": "site 2 of In's 2 kinds (6 O at a mean 2.19 Å in the crystal) and site 2 of In's 2 kinds (6 O at a mean 2.19 Å in the crystal)", "method": "Every coupling is calculated by DFT, and not measured, in the plane-wave PAW program VASP 6.6.1 (a patched build), with the tensors as in Szász, Hornos, Marsman and Gali (Phys. Rev. B 88, 075202). Each is under its method's name: the screened hybrid HSE06; DD-PBE0, an unscreened hybrid with a share of 1/ε∞ = 0.232 of exact exchange (with ε∞ from r²SCAN in our DFT code); the meta-GGA r²SCAN; or the GGA PBEsol. With less exact exchange a trapped carrier tends to spread further. The cell has 160 sites, on r²SCAN's lattice from our DFT code, with the Γ point alone, a cutoff of 400 eV and the PAW files In_d, O, Ti_sv and Zn_GW. The starting structure and the spin came from an earlier search over sites, shapes and spins, in r²SCAN and HSE06 in our DFT code. HSE06 relaxed it at that spin, aiming at forces under 0.05 eV/Å. Each method was then made self-consistent at that one structure and spin, from HSE06's orbitals. The contact term includes VASP's perturbative term for the core's polarisation at O and Ti, which VASP finds with a GGA's potential in every method. It leaves out the frozen core's polarisation at In and Zn. The calculation is scalar-relativistic, with no spin–orbit coupling, and so has no g shift and no orbital term. It has no vibrations either. Nuclear spins, moments and abundances are from EasySpin's table, after Stone (IAEA INDC(NDS)-0658 and 0650). For Zn the quadrupole moment is from Stone's later table (INDC(NDS)-0833).", "lab_check": "For nuclei other than transition-metal guests' own, the method passed its check against 73 measured couplings of 45 centres: HSE06's median error in a coupling's size was 7%, with 65 within 30%. DD-PBE0's was 7%, r²SCAN's 10% and PBEsol's 19%. HSE06's median error in 16 measured quadrupole couplings' sizes was 8%, and 58 of 71 centres had the point group of their source's model. Signs weren't checked, and many of the measured values were read from abstracts or from others' tables. Another 8 measured centres have no finished calculation.", "known_error": "In tests in HSE06 on a few centres, the largest coupling of the atom with the most spin changed by up to 7% in a cell twice as large (5 centres, in SiC, AlN, Si₃N₄ and HfO₂), by up to 3% with a higher cutoff and finer grids (9 centres), and by under 1% when relaxed further (10). In the first two of those tests, weaker couplings changed by up to 11% and 6%. All of those were at the Γ point. For five more centres in smaller cells of InGaZnO₄, In₂O₃ and ZnO, three of them at a mean-value point, the higher cutoff and finer grids changed none by over 4%. In narrower gaps the spin reaches further, and the errors are larger: for Se⁺ in Si, in PBEsol, 512 sites on a mesh changed the nearest Si's coupling by about 20%, and a weaker one by over a factor of two. Each PAW file was tested on a few small radicals or free ions, against all-electron X2C in PySCF in the same functional, with the coupling's operator by our own code. Each isotope below has VASP's error in a for the worst test with s-like spin, and for the worst with pure p or d spin, whose a comes from polarisation alone, where there was such a test. Those errors are percentages of the all-electron HSE06 value, and a positive one lies on the side away from zero. With p or d spin, much of r²SCAN's and PBEsol's difference from HSE06 in a is this error in the core's treatment, so b and the atoms' spins compare the functionals more fairly. The field gradients weren't tested in that way. Quadrupole couplings of B, Zn, Ga, Ge and In may be somewhat off. Searching 61 defects again, with three times the random moves, found a lower state at 7 of their 183 stable charges (4%).", "definitions": "Couplings are for H = S·A·I, with the state's whole spin S, and include the sign of the isotope's magnetic moment. The isotropic part a is the contact term. The axial part b is half of the dipolar principal value of largest size, so an axial tensor has a + 2b along its axis and a − b across it. At g = 2, 28.0 MHz splits a line by 1 mT. Vzz is the electric field gradient's principal value of largest size, and η is |Vxx − Vyy|/|Vzz|. In the methods other than HSE06, b and Vzz are from the principal values whose axes lie nearest to HSE06's. An atom's spin is the net spin, in electrons, of all the space that is nearer to it than to any other atom, so a vacancy's is shared among its neighbours. The parts by angular momentum are those within its PAW sphere, which misses much of a diffuse orbital and can take in some of a neighbour's. Places are in Å from the defect's middle. They and the axes are in the Cartesian frame of the primitive cell below. A small v is a vacancy.", "notes": ["The search met a lower state, at this charge or another, in which the host had rearranged further or another defect had formed. That state wasn't taken as a start."], "structure_in_HSE06": {"in_words": "One Ti lies on a 6-fold site of In, with 6 O at 1.88 to 2.16 Å. One Zn lies on a 6-fold site of In, with 5 O at 1.98 to 2.43 Å. Those two atoms are 3.28 Å apart.", "atoms_as_element_x_y_z_spin": ["Ti 1.08 1.23 -0.07 0.00", "Zn -1.08 -1.23 0.07 0.00", "O 0.51 0.11 1.33 0.00", "O 2.49 0.39 -1.09 0.00", "O 2.49 2.14 0.93 0.00", "O -0.11 -0.10 -1.23 0.00", "O 0.41 2.49 -1.49 0.00", "O -2.13 -2.41 -1.18 0.04", "O 0.09 -2.73 1.01 0.02", "O -2.42 0.14 1.01 0.02", "O -0.14 2.62 1.06 0.00", "O -2.79 -2.61 1.62 0.83"]}, "spin_on_all_atoms_by_element": {"HSE06": {"In": -0.03, "O": 1.02, "Ti": 0.0, "Zn": 0.0}, "DD-PBE0": {"In": -0.02, "O": 1.02, "Ti": 0.0, "Zn": 0.0}, "r²SCAN": {"In": -0.03, "O": 1.02, "Ti": 0.0, "Zn": 0.01}, "PBEsol": {"In": -0.02, "O": 1.0, "Ti": 0.0, "Zn": 0.02}}, "isotopes": {"⁶⁷Zn": {"I": "5/2", "γ/2π_MHz/T": 2.669, "Q_barn": 0.122, "natural_abundance_percent": 4.1, "tests_on_radicals": {"with s-like spin": {"all_electron_a_in_HSE06_MHz": 577, "VASP's_error_percent": {"HSE06": -2, "r²SCAN": -1, "PBEsol": 0}}, "VASP's_error_in_b_in_HSE06_percent": 3}}, "⁴⁷Ti": {"I": "5/2", "γ/2π_MHz/T": -2.404, "Q_barn": 0.302, "natural_abundance_percent": 7.44, "tests_on_radicals": {"with pure d spin": {"all_electron_a_in_HSE06_MHz": 54.8, "VASP's_error_percent": {"HSE06": 21, "r²SCAN": -7}}, "with s-like spin": {"all_electron_a_in_HSE06_MHz": -40.1, "VASP's_error_percent": {"HSE06": -18, "r²SCAN": 28, "PBEsol": -20}}, "VASP's_error_in_b_in_HSE06_percent": 6}}, "¹⁷O": {"I": "5/2", "γ/2π_MHz/T": -5.774, "Q_barn": -0.0256, "natural_abundance_percent": 0.038, "tests_on_radicals": {"with s-like spin": {"all_electron_a_in_HSE06_MHz": -275, "VASP's_error_percent": {"HSE06": 3, "r²SCAN": 15, "PBEsol": 6}}, "with pure p spin": {"all_electron_a_in_HSE06_MHz": -58.8, "VASP's_error_percent": {"HSE06": 5, "r²SCAN": 69, "PBEsol": 19}}, "VASP's_error_in_b_in_HSE06_percent": 2}}, "¹¹⁵In": {"I": "9/2", "γ/2π_MHz/T": 9.386, "Q_barn": 0.77, "natural_abundance_percent": 95.71, "tests_on_radicals": {"with s-like spin": {"all_electron_a_in_HSE06_MHz": 3007, "VASP's_error_percent": {"HSE06": -3, "r²SCAN": 0, "PBEsol": 1}}, "with pure p spin": {"all_electron_a_in_HSE06_MHz": -489, "VASP's_error_percent": {"HSE06": -3, "r²SCAN": 2, "PBEsol": -2}}, "VASP's_error_in_b_in_HSE06_percent": 0}}}, "about_the_shells": "No symmetry was imposed on the runs. The approximate point group has those of the crystal's operations that keep the nearby atoms within 0.07 Å (0.2 Å in a flexible network, if its bonds match), and the main spins and their couplings within 15%, in HSE06 or on a mesh if one was run. Spins and tensors are averaged over it, since the supercell and its k-point often have less symmetry than the defect. Where they split like nuclei by more than that, the group found is too low. A shell is the nuclei of one element that lie about as far from the defect's middle and whose principal values match within about 5% of the largest, by symmetry or by chance. Its values are their mean, and its place, neighbours and axis are those of one of them. Only the defect's own atoms, those with the most spin and the most strongly coupled are given, and none that lies nearly as close to the defect's image in the next cell. The values are for one frozen structure, whose spin can be gathered on fewer atoms than ESR finds. A real centre that hops or tunnels between like distortions shows their average, and one on another of the host's sites may differ.", "approximate_point_group": "C1", "shells": [{"nucleus": "⁶⁷Zn", "count": 1, "role": "the defect's own", "place_Å": "-1.08 -1.23 0.07", "from_the_nearest_atom_with_the_most_spin_Å": 2.68, "neighbours": "4 O at 1.98 to 2.13 Å", "spin_on_each_atom": {"HSE06": 0.001, "DD-PBE0": 0.001, "r²SCAN": 0.009, "PBEsol": 0.019}, "spin_in_its_sphere_in_HSE06": {"s": -0.004, "p": -0.004, "d": 0.01}, "isotropic_a_MHz": {"HSE06": -15.9, "DD-PBE0": -15.9, "r²SCAN": -17.1, "PBEsol": -12.4}, "axial_b_MHz": {"HSE06": 1.04, "DD-PBE0": 1.09, "r²SCAN": 1.99, "PBEsol": 2.83}, "principal_values_in_HSE06_MHz": [-17.3, -16.7, -13.9], "axis_of_b_in_HSE06": "-0.56 -0.49 0.67", "quadrupole_coupling_eQVzz/h_MHz": {"HSE06": -7.45, "DD-PBE0": -7.45, "r²SCAN": -6.91, "PBEsol": -6.3}, "η_in_HSE06": 0.77}, {"nucleus": "⁴⁷Ti", "count": 1, "role": "the defect's own", "place_Å": "1.08 1.23 -0.07", "from_the_nearest_atom_with_the_most_spin_Å": 5.7, "neighbours": "6 O at 1.88 to 2.16 Å", "spin_on_each_atom": {"HSE06": 0.0, "DD-PBE0": 0.0, "r²SCAN": -0.001, "PBEsol": -0.002}, "isotropic_a_MHz": {"HSE06": 0.01, "DD-PBE0": 0.03, "r²SCAN": 0.12, "PBEsol": 0.22}, "core's_part_of_a_in_HSE06_MHz": -0.01, "axial_b_MHz": {"HSE06": -0.02, "DD-PBE0": -0.02, "r²SCAN": -0.02, "PBEsol": -0.03}, "principal_values_in_HSE06_MHz": [-0.04, 0.03, 0.03], "quadrupole_coupling_eQVzz/h_MHz": {"HSE06": -23.4, "DD-PBE0": -23.5, "r²SCAN": -23.4, "PBEsol": -23.4}, "η_in_HSE06": 0.43}, {"nucleus": "¹⁷O", "count": 1, "role": "the one with the most spin in HSE06", "place_Å": "-2.79 -2.61 1.62", "neighbours": "3 In at 2.16 to 2.26 Å", "spin_on_each_atom": {"HSE06": 0.826, "DD-PBE0": 0.818, "r²SCAN": 0.706, "PBEsol": 0.555}, "spin_in_its_sphere_in_HSE06": {"s": 0.012, "p": 0.669}, "isotropic_a_MHz": {"HSE06": -47.6, "DD-PBE0": -45.8, "r²SCAN": -87.0, "PBEsol": -23.3}, "core's_part_of_a_in_HSE06_MHz": 107, "axial_b_MHz": {"HSE06": -123, "DD-PBE0": -122, "r²SCAN": -107, "PBEsol": -81.6}, "principal_values_in_HSE06_MHz": [-293, 75.5, 75.0], "axis_of_b_in_HSE06": "0.64 0.45 -0.62", "quadrupole_coupling_eQVzz/h_MHz": {"HSE06": -13.0, "DD-PBE0": -12.9, "r²SCAN": -10.5, "PBEsol": -6.92}, "η_in_HSE06": 0.06}, {"nucleus": "¹¹⁵In", "count": 1, "place_Å": "-3.70 -0.85 2.48", "from_the_nearest_atom_with_the_most_spin_Å": 2.16, "neighbours": "6 O at 2.15 to 2.19 Å", "spin_on_each_atom": {"HSE06": -0.009, "DD-PBE0": -0.009, "r²SCAN": -0.009, "PBEsol": -0.007}, "spin_in_its_sphere_in_HSE06": {"s": -0.005, "p": -0.007, "d": -0.001}, "isotropic_a_MHz": {"HSE06": -119, "DD-PBE0": -118, "r²SCAN": -119, "PBEsol": -107}, "axial_b_MHz": {"HSE06": -3.29, "DD-PBE0": -3.29, "r²SCAN": -3.33, "PBEsol": -2.24}, "principal_values_in_HSE06_MHz": [-126, -117, -115], "axis_of_b_in_HSE06": "-0.07 1.00 0.07", "quadrupole_coupling_eQVzz/h_MHz": {"HSE06": -97.5, "DD-PBE0": -97.0, "r²SCAN": -89.3, "PBEsol": -90.6}, "η_in_HSE06": 0.17}, {"nucleus": "¹¹⁵In", "count": 1, "place_Å": "-1.09 -3.85 2.44", "from_the_nearest_atom_with_the_most_spin_Å": 2.26, "neighbours": "6 O at 2.15 to 2.26 Å", "spin_on_each_atom": {"HSE06": -0.005, "DD-PBE0": -0.005, "r²SCAN": -0.005, "PBEsol": -0.004}, "spin_in_its_sphere_in_HSE06": {"s": -0.003, "p": -0.005, "d": -0.001}, "isotropic_a_MHz": {"HSE06": -58.8, "DD-PBE0": -57.8, "r²SCAN": -59.8, "PBEsol": -62.3}, "axial_b_MHz": {"HSE06": -1.92, "DD-PBE0": -1.87, "r²SCAN": -1.93, "PBEsol": -1.54}, "principal_values_in_HSE06_MHz": [-62.7, -57.9, -55.9], "axis_of_b_in_HSE06": "0.73 -0.64 0.25", "quadrupole_coupling_eQVzz/h_MHz": {"HSE06": 170, "DD-PBE0": 169, "r²SCAN": 156, "PBEsol": 156}, "η_in_HSE06": 0.31}, {"nucleus": "¹¹⁵In", "count": 1, "place_Å": "-3.37 -3.90 -0.15", "from_the_nearest_atom_with_the_most_spin_Å": 2.26, "neighbours": "6 O at 2.12 to 2.26 Å", "spin_on_each_atom": {"HSE06": -0.005, "DD-PBE0": -0.005, "r²SCAN": -0.005, "PBEsol": -0.004}, "spin_in_its_sphere_in_HSE06": {"s": -0.002, "p": -0.005, "d": -0.001}, "isotropic_a_MHz": {"HSE06": -57.1, "DD-PBE0": -56.2, "r²SCAN": -55.8, "PBEsol": -56.8}, "axial_b_MHz": {"HSE06": -2.24, "DD-PBE0": -2.21, "r²SCAN": -2.26, "PBEsol": -1.79}, "principal_values_in_HSE06_MHz": [-61.6, -55.9, -53.8], "axis_of_b_in_HSE06": "0.30 0.74 0.60", "quadrupole_coupling_eQVzz/h_MHz": {"HSE06": 175, "DD-PBE0": 174, "r²SCAN": 156, "PBEsol": 144}, "η_in_HSE06": 0.51}, {"nucleus": "¹¹⁵In", "count": 1, "place_Å": "-6.23 -1.28 4.67", "from_the_nearest_atom_with_the_most_spin_Å": 4.79, "neighbours": "6 O at 2.12 to 2.29 Å", "spin_on_each_atom": {"HSE06": 0.0, "DD-PBE0": 0.0, "r²SCAN": 0.001, "PBEsol": 0.002}, "spin_in_its_sphere_in_HSE06": {"s": -0.002, "d": 0.002}, "isotropic_a_MHz": {"HSE06": -43.2, "DD-PBE0": -43.7, "r²SCAN": -64.1, "PBEsol": -60.6}, "axial_b_MHz": {"HSE06": 1.51, "DD-PBE0": 1.62, "r²SCAN": 2.12, "PBEsol": 2.8}, "principal_values_in_HSE06_MHz": [-44.8, -44.6, -40.2], "axis_of_b_in_HSE06": "-0.60 0.49 0.63", "quadrupole_coupling_eQVzz/h_MHz": {"HSE06": -117, "DD-PBE0": -117, "r²SCAN": -113, "PBEsol": -114}, "η_in_HSE06": 0.61}, {"nucleus": "¹⁷O", "count": 1, "place_Å": "-4.76 -2.49 3.39", "from_the_nearest_atom_with_the_most_spin_Å": 2.66, "neighbours": "4 In at 2.15 to 2.29 Å", "spin_on_each_atom": {"HSE06": 0.087, "DD-PBE0": 0.091, "r²SCAN": 0.122, "PBEsol": 0.14}, "spin_in_its_sphere_in_HSE06": {"s": 0.002, "p": 0.082}, "isotropic_a_MHz": {"HSE06": -12.8, "DD-PBE0": -12.2, "r²SCAN": -18.5, "PBEsol": -7.51}, "core's_part_of_a_in_HSE06_MHz": 13.4, "axial_b_MHz": {"HSE06": -15.6, "DD-PBE0": -16.2, "r²SCAN": -20.8, "PBEsol": -22.2}, "principal_values_in_HSE06_MHz": [-44.0, 3.07, 2.65], "axis_of_b_in_HSE06": "0.73 -0.14 -0.67", "quadrupole_coupling_eQVzz/h_MHz": {"HSE06": -1.26, "DD-PBE0": -1.27, "r²SCAN": -1.37, "PBEsol": -1.43}, "η_in_HSE06": 0.39}], "agreement_between_methods": {"about": "Each is against HSE06. The overlap is 1 − Σ|s − s′|/Σ(|s| + |s′|) over all atoms, and is 1 where their spins are the same. The counts and the mean are over the shells above that have a principal value of 5 MHz or more in HSE06, and the mean is of the changes' sizes, in the principal value whose axis lies nearest to that of HSE06's largest. DD-PBE0 has nearly HSE06's share of exact exchange in this host, so their agreement is little test.", "DD-PBE0": {"overlap_of_the_atoms'_spins": 0.99, "shells_with_the_same_sign_of_a": "7 of 7", "same_strongest_shell": true, "mean_change_in_the_largest_principal_value_percent": 1}, "r²SCAN": {"overlap_of_the_atoms'_spins": 0.89, "shells_with_the_same_sign_of_a": "7 of 7", "same_strongest_shell": true, "mean_change_in_the_largest_principal_value_percent": 15}, "PBEsol": {"overlap_of_the_atoms'_spins": 0.74, "shells_with_the_same_sign_of_a": "7 of 7", "same_strongest_shell": true, "mean_change_in_the_largest_principal_value_percent": 17}}, "host_crystal": {"space_group": "Ia-3", "primitive_cell_Å": ["5.0785 5.0785 5.0785", "5.0785 -5.0785 -5.0785", "-5.0785 5.0785 -5.0785"], "supercell_matrix": [[-1, 1, 0], [-1, -1, -2], [-1, -2, -1]], "nearest_image_Å": 14.4}, "run_times": ["a rough start in PBEsol or PBEsol+U, an HSE06 relaxation, and the couplings in HSE06 and then in the three other methods, in VASP (160 atoms): 8,931 s on 32 vCPUs (AMD EPYC)."]}